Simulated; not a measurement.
{"fragment": "SiH3N(CH3)2", "formula": "SiC2H9N", "covered_by": "iPr-amd*, 2 in the cell, or 1.3 a nm²", "abbreviations": {"iPr-amd": "N,N'-diisopropylacetamidinate, C8H17N2"}, "face": "CoSi(100)", "about": "Part of a network of reactions for the thermal atomic layer deposition of CoSi on itself. The slab was cut from the crystal at rev-vdW-DF2's lattice (a = 4.419 Å), and is 7.5 Å thick, with its lowest 50% of atoms held and Co and Si outermost. In rev-vdW-DF2 it had the lowest surface energy, by only 1 to 3%, of 29 endings of 6 low-index faces that aren't polar, each in its smallest cell, at chemical potentials midway between those of the film's equilibria with its two neighbouring solids. In rev-vdW-DF2's tests of this slab with Cl, CO and an adatom, a finer k-mesh than the energies' moved an energy of adsorption by up to 0.008 eV (0.5%), a wider cell (where the site was the same) by 0.005 eV (0.3%), and more held layers by 0.01 eV (0.7%), where the percentages are of those energies' mean size. The clean slab has no moment in rev-vdW-DF2, but r²SCAN+rVV10 has a magnetic state that is 20 meV an atom lower, which isn't used.", "method": "Plane-wave PAW DFT in our DFT code. rev-vdW-DF2 made the structures and vibrations, from starts that learned potentials proposed, and r²SCAN+rVV10, optB88-vdW and RPBE are single points on those structures. optB88-vdW is close kin to rev-vdW-DF2, so their agreement shows little. RPBE has no dispersion, so it binds large fragments too weakly, to the slab and to each other. A star marks what is adsorbed. Energies are electronic, with no zero-point energy unless they say so. PET-MAD ran with D3 dispersion. The slab is Co64Si64, with its lowest 64 atoms held, in a cell of 1.56 nm² by 27.5 Å, with a dipole correction. Its k-mesh is 2×2 shifted for structures and 2×2 shifted for energies, which are extrapolated from a Gaussian smearing of 0.2 eV. Each energy had a search for lower electronic states. rev-vdW-DF2's also tested for a magnet, and the other methods have spin only where it found one. In a bond or a structure the slab's atoms are marked (s) and the layer's (l), and z is from the slab's highest atom under the layer alone. Atoms count as bonded within 1.22 times the sum of their covalent radii plus 0.1 Å, and hollows of different stacking aren't told apart. Wavenumbers are with the slab held still, so by the reduced mass the stretch of a bond to one of its atoms is too low, by up to about half where that atom is much the lighter. The layer is held still too, so the stretch of a heavy atom's bond to one of its light atoms can be several times too low. The layer's copies are spectators, and whatever the equation names is added to them. Every structure has that same count, which stay whole on the slab but are arranged anew, and its energy is taken against the layer alone, as its own search arranged it, which needn't be the lowest way. What is added can squeeze the spectators into the rest of a small cell, which can cost more than on a wide face at this coverage. Only a metal atom that is added, bare or in a complex, may bond to spectators, and not if one of its ligands is their like. Any other bond to one counts as another species, and so as another step. Whether such a layer would form, or last at a process's temperature, isn't tested here.", "the_layer_alone_in_rev-vdW-DF2": {"copies_by_their_bonds": {"N to 1 Co; N to 1 Si": 2}}, "known_errors": ["Against 9 binding energies of H, O and small molecules on Ru, Rh and Ir, derived from measurements, the mean absolute error was 0.33 eV (29% of the mean size) in rev-vdW-DF2, 0.49 (43%) in r²SCAN+rVV10, 0.33 (29%) in optB88-vdW and 0.29 (25%) in RPBE. In rev-vdW-DF2, all of them were too strong. RPBE's error is mostly that of NH₃ and two alkanes, which it binds too weakly or not at all. In rev-vdW-DF2, 7 differences between them of over 0.2 eV (0.61 on average) were 25% off, and 100% had the right sign. So rev-vdW-DF2 missed our pass mark (0.2 eV and 25%, with differences under 50% off and 85% right in sign). Trends between faces are barely tested. No measured case had a halogen, a precursor or a large ligand, or was on Mo or a compound.", "That check is of clean faces. Among spectators only two values were checked, water's binding among O on Ru and CO's barrier to burning among O on Rh (with 0.44 of a layer, against the measured 0.5), and the mean absolute error was 0.18 eV (20% of the mean size) in rev-vdW-DF2, 0.33 (37%) in r²SCAN+rVV10, 0.18 (21%) in optB88-vdW and 0.27 (30%) in RPBE. These are too few for a pass.", "A lower arrangement may exist. A fragment that is no step's reactant has seldom had such a start.", "Of 161 random states and tops on covered faces, a search twice as long from another seed found one lower by over 0.1 eV for 29 (18%), by 1.12 eV at most, and only a higher one for 25. It found one for 1 of the 2 that had none.", "In 14 random cases with no spin in the narrower cells, VASP's r²SCAN+rVV10 gave the saddles' heights over their two ends within 0.008 eV of this program's on average (1.0% of their mean size), and 0.04 eV at worst."], "search": "The learned potential PET-MAD relaxed 56 starts, and then 32 changes to the lowest. The starts brought the free molecule down onto the layer or into a hole in it, or took its poses from the clean face, so a lower form may lie behind a barrier. Some were set aside, as it broke up (9 starts). Another learned potential relaxed the lowest again. DFT relaxed 5 of the proposed structures.", "reaction": "SiH3N(CH3)2(g) → SiH3N(CH3)2*", "its_energy_eV": {"covered": {"rev-vdW-DF2": -1.21, "r²SCAN+rVV10": -1.44, "optB88-vdW": -1.2, "RPBE": 0.67, "range": "2.11 eV, 187% of their mean size (0.24 eV without RPBE)", "signs": "differ, but only by RPBE's"}, "clean": {"rev-vdW-DF2": -2.05, "r²SCAN+rVV10": -2.34, "optB88-vdW": -1.97, "RPBE": -0.81}}, "rise_from_the_clean_face_eV": {"rev-vdW-DF2": 0.84, "r²SCAN+rVV10": 0.91, "optB88-vdW": 0.77, "RPBE": 1.48, "range": "0.71 eV, 71% of their mean size (0.14 eV without RPBE)", "signs": "agree"}, "entrance": "PET-MAD pressed the molecule through the layer onto the slab and lifted it off in several ways, and DFT relaxed only the highest point of the lowest one or two, with the height of its centre held and springs that keep its bonds from stretching far, which can raise it. A point whose layer then moved by over 0.8 Å is passed over, so the easiest way in may be lower. It lay 4.2 Å from the slab, and at -0.28 eV against the free molecule in rev-vdW-DF2. So no clear barrier over the gas was seen, but the potential may hide one further in. The layer moved by up to 0.4 Å in that relaxation, so a point further in may lie higher.", "in_rev-vdW-DF2": {"bonded": "N to 1 Si; Si to 1 Co and 1 Si; H to 1 Co", "bonded_on_the_clean_face": "N to 1 Si; Si to 1 Co and 1 Si; H to 1 Co", "bonds_to_the_slab_Å": {"N5–Si(s)": [2.01], "Si10–Co(s)": [2.2], "Si10–Si(s)": [2.76], "H11–Co(s)": [1.52]}, "own_bonds_Å": {"C1–N5": 1.48, "N5–C6": 1.48, "N5–Si10": 1.88, "Si10–H11": 1.81, "Si10–H12": 1.5, "Si10–H13": 1.51}, "bader_charge_e": -0.22, "bader_charges_e": {"C1": 0.28, "N5": -1.48, "C6": 0.29, "Si10": 2.2}, "work_function_eV": {"the_layer_alone": 3.44, "with_it": 3.24}, "wavenumbers_cm-1": "67 86 122 191 218 227 269 290 304 317 354 444 506 550 757 794 849 892 922 1018 1072 1116 1141 1210 1373 1403 1411 1418 1430 1436 1843 2056 2073 2893 2907 2957 2979 2998 3006", "to_the_nearest_spectators_Å": ["H9–H(l) 2.47", "Si10–H(l) 2.98"], "structure_Å": "C1 0.00 0.00 2.56; H2 0.72 0.74 2.18; H3 -1.02 0.33 2.30; H4 0.10 -0.06 3.66; N5 0.26 -1.32 1.95; C6 -0.68 -2.33 2.48; H7 -0.61 -2.37 3.58; H8 -1.71 -2.07 2.17; H9 -0.44 -3.32 2.06; Si10 2.06 -1.87 2.02; H11 3.53 -2.44 1.14; H12 2.68 -0.71 2.74; H13 1.97 -2.98 3.04; Si(s) 0.36 -1.20 -0.05; Co(s) 2.62 -2.27 -0.07; H(l) -1.58 -5.47 2.44; H(l) 4.96 -1.78 2.68"}, "notes": ["Some of the clean face's values are from a cell of another width."], "doubts": ["Some of these results are doubtful; see the notes after them."], "notes_on_the_results": {"doubts": ["On PET-MAD 9 of 56 starts of SiH3N(CH3)2* broke up, so it may split where it reaches the slab, as most of those starts put it in a ready hole in the layer. Its state is only the lowest that stayed whole.", "In rev-vdW-DF2 2 of 5 starts of SiH3N(CH3)2* on the clean face didn't stay as they were. The lowest of those became SiH2N(CH3)2* + H*, 0.10 eV below the given state, which may be short-lived.", "On PET-MAD 37 of 112 starts of SiH3N(CH3)2* on the clean face broke up, so it may split as it lands. Its state is only the lowest that stayed whole."]}, "run_times": ["a search for a fragment's layers with the learned potential PET-MAD (236 atoms): 4,004 s on 16 vCPUs (AMD EPYC).", "anneals by molecular dynamics, and relaxations with a learned potential, and not DFT (182 atoms): 47 s on one shared H100.", "relaxations with a learned potential, and not DFT, 2 runs (182 to 195 atoms): 3 to 4 s each on one shared H100.", "rev-vdW-DF2 relaxation of a slab in our DFT code, 9 runs (182 to 195 atoms): 355 to 525 s each on 16 vCPUs (AMD EPYC).", "rev-vdW-DF2 single point on a slab in our DFT code, with a search for lower electronic states, 7 runs (182 to 195 atoms): 48 to 4,195 s each on 16 vCPUs (AMD EPYC, Intel Xeon).", "a search for a fragment's poses with the learned potential PET-MAD (141 atoms): 1,476 s on 16 vCPUs (AMD EPYC).", "a search for a fragment's poses among spectators with the learned potential PET-MAD, 2 runs (195 atoms): 2,041 to 2,126 s each on 16 vCPUs (AMD EPYC, Intel Xeon).", "r²SCAN+rVV10 single point on a slab in our DFT code, with a search for lower electronic states, 4 runs (182 to 195 atoms): 293 to 545 s each on 16 vCPUs (AMD EPYC).", "optB88-vdW single point on a slab in our DFT code, with a search for lower electronic states, 4 runs (182 to 195 atoms): 57 to 162 s each on 16 vCPUs (AMD EPYC, Intel Xeon).", "RPBE single point on a slab in our DFT code, with a search for lower electronic states, 4 runs (182 to 195 atoms): 59 to 115 s each on 16 vCPUs (AMD EPYC, Intel Xeon).", "rev-vdW-DF2 force constants of an adsorbate by finite differences in our DFT code, 3 runs (195 atoms): 792 to 1,490 s each on 16 vCPUs (AMD EPYC, Intel Xeon).", "rev-vdW-DF2 relaxation with a molecule's height held in our DFT code, with the learned potential PET-MAD choosing the steps, 2 runs (195 atoms): 655 to 738 s each on 16 vCPUs (AMD EPYC, Intel Xeon)."]}